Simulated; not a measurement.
{"formula": "BiB3O6", "space_group": "C2", "property": "band gap under pressure", "method": {"name": "r²SCAN, from cells of slightly less and more volume with the shape and atoms relaxed, at 0 K", "program": "dft", "known_error": "In our tests of r²SCAN on nine mostly stiff crystals without moments, the gap's dE/d ln V was on average 1.0 eV from the measured one and its dE/dP 7 meV per GPa, though a soft crystal's error per GPa can be many times that."}, "notes": ["The slopes leave out spin–orbit coupling, which can change them.", "The remaining notes are on the crystal's structure and ground state.", "A real form can lie above another if it is made at high pressure or temperature. DFT can also misrank two forms, as r²SCAN puts rutile above anatase, and hcp Co above bcc.", "With spin–orbit coupling a gap in r²SCAN is usually too narrow, so it needn't be nearer the real one than the gap without."], "caution": "Some of these results are doubtful; see the notes after them.", "structure": {"cell": {"a": 7.09, "b": 5.079, "c": 6.546, "beta": 105.24}, "sites": [["Bi", "2a", 0, 0, 0], ["B", "2b", 0, 0.7148, 0.5], ["B", "4c", 0.2485, 0.5587, 0.3051], ["O", "4c", 0.0928, 0.8897, 0.6829], ["O", "4c", 0.1478, 0.5491, 0.4519], ["O", "4c", 0.2084, 0.7034, 0.1227]], "relaxed_in": "r²SCAN", "starting_structure": "a measured one from the Crystallography Open Database"}, "values": {"gap_slope_with_pressure_meV_per_GPa": -61.3, "gap_slope_with_log_volume_eV": 1.75, "least_direct_gap_slope_with_log_volume_eV": null, "hydrostatic_bulk_modulus_GPa": 28.6}, "measured": ["Measured: bulk modulus 38 GPa (high-pressure powder XRD)."], "ground_state": {"method": "r²SCAN", "program": "dft", "energy_above_hull_meV_per_atom": 12, "band_gap_eV": 4.42, "band_gap_with_spin_orbit_eV": 3.99, "magnetic_order": "none"}, "notes_on_the_results": {"notes": ["With 2% less and more volume (steps of 0.02 in ln V), and the shape and atoms relaxed, the pressure changes by +0.57 and −0.58 GPa, which is a bulk modulus of 28.6 GPa. Each 1% of volume changes a by −0.40%, b by 1.22% and c by 0.22%, and the angles too.", "The r²SCAN gap changes by −37 meV when squeezed and by +33 meV when stretched, so dE/d ln V is 1.75 eV and dE/dP is −61.3 meV per GPa.", "The least direct gap changes by −69 meV when squeezed and by −15 meV when stretched. Those make no single slope. The squeezed side alone gives a dE/d ln V of 3.47 eV and the stretched side −0.73, and neither counts as a result.", "The remaining notes are on the crystal's structure and ground state.", "The crystal lies 12 meV per atom above another structure of this formula, one from the Materials Project in space group Pca2_1.", "Without spin–orbit coupling, a wide gap in r²SCAN of an oxide of Bi is typically within about 10% of the measured edge of absorption."]}, "run_times": {"this_property": ["r²SCAN relaxation in a fixed cell, 9 runs (10 atoms, 384 k-points): from 10 s (2 steps) to 25 s (6 steps) on 16 vCPUs (AMD EPYC), summing to 2.8 min.", "r²SCAN single point with band energies, 3 runs (10 atoms, 96 k-points): from 13 s (bands at 77 k-points) to 14 s (bands at 79 k-points) on 4 vCPUs (AMD EPYC), summing to 40 s.", "Together these used 47 vCPU-minutes."]}}